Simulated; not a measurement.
{"formula": "AuI", "space_group": "P4_2/ncm", "property": "dielectric response", "method": {"name": "r²SCAN perturbation theory for the field, and r²SCAN+rVV10 finite displacements for the vibrations, at 0 K", "program": "dft", "known_error": "In our tests against measurements, in r²SCAN, electronic permittivities over 5, in transition metals' compounds, were typically 16% too high (12 crystals), and static ones under 20 in those compounds were 13% off (10, mostly measured at room temperature)."}, "notes": ["The indices and the reflectance, at normal incidence, hold well below the gap and above the vibrations, and the polarisability is by Clausius and Mossotti's relation. A single permittivity is a mean over directions, and the single index and the reflectance follow from the mean electronic permittivity. The principal indices are listed lowest first, and the birefringence is their spread.", "Tensors have x along a and y in the plane of a and b, and a Born tensor is that of the atom at its site's listed position, with a row for each direction of the field.", "The listed frequencies are harmonic, at Γ and transverse, with each degenerate set given once. Stability away from Γ wasn't calculated.", "The values leave out spin–orbit coupling.", "The remaining notes are on the crystal's structure and ground state.", "In our tests on compounds of Rh, Ir, Pd, Pt or Au with oxygen or a halogen, the gap in r²SCAN+rVV10 was typically 30 to 50% narrower than HSE06's, which may itself be too wide.", "With spin–orbit coupling a gap in r²SCAN+rVV10 is usually too narrow, so it needn't be nearer the real one than the gap without."], "caution": "Some of these results are doubtful; see the notes after them.", "structure": {"origin_choice": 2, "cell": {"a": 4.249, "c": 14.137}, "sites": [["Au", "4c", 0, 0, 0.5], ["I", "4e", 0.25, 0.25, 0.1528]], "relaxed_in": "r²SCAN+rVV10", "starting_structure": "a measured one from the Crystallography Open Database"}, "values": {"static_permittivity": 7.64, "electronic_permittivity": 6.58, "ionic_permittivity": 1.06, "refractive_index": 2.56, "principal_refractive_indices": [2.469, 2.611, 2.611], "birefringence": 0.142, "reflectance_below_the_gap": 0.193, "electronic_polarisability_Å3_per_formula_unit": 9.91, "static_permittivity_tensor": [[8.26, 0, 0], [0, 8.26, 0], [0, 0, 6.4]], "electronic_permittivity_tensor": [[6.82, 0, 0], [0, 6.82, 0], [0, 0, 6.1]], "born_charges_e": [{"site": "Au", "mean": 0.76, "tensor": [[0.73, 0.06, 0.41], [0.06, 0.73, 0.41], [0.24, 0.24, 0.83]]}, {"site": "I", "mean": -0.76, "tensor": [[-0.73, -0.03, 0], [-0.03, -0.73, 0], [0, 0, -0.83]]}], "infrared_active_frequencies_cm-1": [18, 45, 50, 56, 153, 194], "permittivity_that_each_adds": [0.0, 0.54, 0.33, 0.04, 0.09, 0.06], "other_optical_frequencies_cm-1": [26, 34, 60, 72, 72, 98, 148, 154, 200], "highest_polar_longitudinal_frequency_cm-1": 197}, "ground_state": {"method": "r²SCAN+rVV10", "program": "dft", "energy_above_hull_meV_per_atom": 4, "magnetic_order": "none"}, "notes_on_the_results": {"notes": ["Of the 1.06 that the ions add to the mean permittivity, 0.54 comes from the vibration at 45 cm⁻¹ (kinetic energy 63% Au and 37% I), 0.33 from that at 50 cm⁻¹ (63% I and 37% Au) and 0.09 from that at 153 cm⁻¹ (64% Au and 36% I). The polar vibrations' mean frequency, weighted by what each adds and taken over inverse squares, is 50 cm⁻¹.", "The lowest optical vibration's kinetic energy is 76% Au and 24% I, and the highest one's 51% I and 49% Au.", "The lowest frequency is too near zero to tell whether the crystal would distort, since for such a vibration a real one under 20 cm⁻¹ can't be told from an imaginary one.", "The structure's symmetry forbids piezoelectricity."]}, "run_times": {"this_property": ["r²SCAN+rVV10 finite-difference Γ-point phonons with their ground state (8 atoms, 64 k-points): 22 s on 16 vCPUs (AMD EPYC).", "r²SCAN DFPT permittivity and Born charges with their ground state (8 atoms, 64 k-points, further k-points of its own for the field's response): 21 s on 16 vCPUs (AMD EPYC).", "Together these used 11 vCPU-minutes."]}}